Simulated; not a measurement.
{"formula": "ZrRhIrAl", "space_group": "F-43m", "property": "plasma frequency and Fermi velocity", "method": {"name": "r²SCAN", "program": "The DFT code and BoltzTraP2 26.3.1", "known_error": "In our tests on 28 metals, its plasma frequencies missed the measured ones by 13% in the median and were mostly too high, most of all in the magnets Fe and FeSn, at 1.7 and 2.6 times the measured."}, "notes": ["BoltzTraP2 interpolated the bands from 120 irreducible k-points. The sums over the Fermi surface are at 300 K, without spin–orbit coupling. The plasma frequency is Drude's, unscreened. All electrons are taken to have one mean free path λ, which isn't calculated. Correlations that make electrons heavier are left out.", "These are the figures of the magnetic order that is given, and can change much with that order."], "caution": "The crystal's structure or ground state is in some doubt; see the notes after the results.", "values": {"plasma_frequency_eV": 4.27, "rms_fermi_velocity_1e5_m_per_s": 4.1, "resistivity_times_mean_free_path_1e-16_ohm_m2": 12.1, "spin_polarisation_of_current_percent": 22}, "structure": {"cell": {"a": 6.317}, "sites": [["Zr", "4a", 0, 0, 0], ["Rh", "4c", 0.25, 0.25, 0.25], ["Ir", "4d", 0.75, 0.75, 0.75], ["Al", "4b", 0.5, 0.5, 0.5]], "relaxed_in": "r²SCAN", "starting_structure": "a calculated one from the Alexandria database"}, "ground_state": {"method": "r²SCAN", "program": "dft", "energy_above_hull_meV_per_atom": 66, "magnetic_order": "ferromagnetic", "kind_of_order_is_decided_in_this_method": false}, "notes_on_the_results": {"notes": ["The mean plasma frequency is 3.33 eV for the majority spin and 2.67 eV for the minority spin, which add in squares. In these sums the two spins have 0.25 and 0.41 states per eV and atom, with root-mean-square velocities of 5.22 and 3.24 × 10⁵ m/s. With one relaxation time, the current's spin polarisation is 22%, in favour of the majority spin.", "The remaining notes are on the crystal's structure and ground state.", "The magnetic order is undecided, since the lowest states are too close to rank with confidence. DFT often gives a metal weak moments that the real one lacks, so this one's may not be real."]}, "run_times": {"this_property": ["r²SCAN single point with band energies, 2 runs (4 atoms, 3,456 k-points, spin-polarised): 38 s (bands at 56 k-points) and 43 s (bands at 120 k-points) on 4 vCPUs (Intel Xeon).", "r²SCAN single point with band energies (4 atoms, 3,456 k-points, bands at 320 k-points, spin-polarised): 19 s on 16 vCPUs (Intel Xeon).", "BoltzTraP2, band interpolation and Boltzmann transport, 2 runs (4 atoms, 4 bands): 6 s (56 irreducible k-points) and 6 s (120 irreducible k-points) on 4 vCPUs (AMD EPYC).", "Together these used 11 vCPU-minutes."]}}